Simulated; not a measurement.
{"formula": "Tl2Ba2CaCu2O8", "space_group": "I4/mmm", "property": "relaxed structure and ground state", "method": {"name": "r²SCANh", "program": "dft", "in_general": "The crystal is relaxed with density functional theory in a plane-wave PAW code, using r²SCANh, a hybrid of r²SCAN with a tenth of exact exchange, with spin. DFT starts from a learned potential's guess (PET-MAD or PET-OMat) where that lies near the starting structure, and from the starting structure too where the guess goes far. A few collinear magnetic orders are tried wherever a moment survives, and the relaxation keeps the starting symmetry unless such an order lowers it. All this is at 0 K, for perfectly ordered crystals, without zero-point energy, spin–orbit coupling, a Hubbard U or long-range dispersion forces. Here r²SCAN relaxes each crystal first and searches its magnetic orders. r²SCANh then relaxes it again on a coarser k-mesh, and its energy is corrected to the usual mesh by the change that r²SCAN shows between the two. That leaves an error of about 2 meV per atom in an insulator, and up to 20 in a metal. Where both functionals give a crystal no moments and a gap of over 0.15 eV, and r²SCAN shows that the coarser mesh displaces its structure, that is corrected in the same way.", "caveats": ["Spin–orbit coupling, which is left out, may narrow or close this gap. In our tests on 202 insulators with thallium, pooled over methods from PBE and r²SCAN to hybrids and G₀W₀, it took 0.15 eV off the gap in the median, and up to 1.0."]}, "values": {"volume_Å3_per_atom": 14.77, "density_g_per_cm3": 7.33, "formation_energy_eV_per_atom": -1.704, "band_gap_eV": 0.77, "least_direct_gap_eV": 1.42, "magnetic_order": "antiferromagnetic", "net_spin_moment_μB_per_formula_unit": 0.0, "largest_atomic_spin_moment_μB": 0.6}, "structure": {"cell": {"a": 3.85, "c": 29.895}, "sites": [["Tl", "4e", 0, 0, 0.2877], ["Ba", "4e", 0, 0, 0.1159], ["Ca", "2a", 0, 0, 0], ["Cu", "4e", 0, 0, 0.4493], ["O", "4e", 0, 0, 0.2201], ["O", "4e", 0, 0, 0.3537], ["O", "8g", 0, 0.5, 0.052]], "relaxed_in": "r²SCANh", "starting_structure": "a calculated one from the Materials Project", "before_relaxation": {"space_group": "I4/mmm", "cell": {"a": 3.889, "c": 30.404}, "sites": [["Tl", "4e", 0, 0, 0.2877], ["Ba", "4e", 0, 0, 0.1172], ["Ca", "2a", 0, 0, 0], ["Cu", "4e", 0, 0, 0.4494], ["O", "4e", 0, 0, 0.2193], ["O", "4e", 0, 0, 0.3544], ["O", "8g", 0, 0.5, 0.0521]]}}, "notes_on_the_results": {"notes": ["Relaxed Tl₂Ba₂CaCu₂O₈: space group I4/mmm, 15 atoms in the primitive cell, 14.77 Å³ per atom, 7.33 g/cm³", "Neighbours: Tl has 6 O (1 at 1.97, 1 at 2.02 and 4 at 2.73 Å, the nearest two 180° apart). Ba has 9 O (4 at 2.71, 4 at 2.87 and 1 at 3.12 Å). Ca has 8 O at 2.48 Å [CaO₈ cube]. Cu has 5 O (4 at 1.93 and 1 at 2.86 Å) [CuO₄ square]. O1 has 5 Tl (1 at 2.02 and 4 at 2.73 Å) and 1 Ba at 3.12 Å. O2 has 1 Tl at 1.97 Å, 1 Cu at 2.86 Å and 4 Ba at 2.87 Å. O3 has 2 Cu at 1.93 Å (178° apart), 2 Ca at 2.48 Å and 2 Ba at 2.71 Å. The shortest Cu–Cu distance is 3.03 Å, Ca–Cu 3.12 Å, Ba–Cu 3.35 Å, Ba–Ca 3.46 Å, Tl–Tl 3.53 Å, Ba–Ba 3.85 Å, Ca–Ca 3.85 Å and Tl–Ba 3.96 Å.", "Formation energy: −1.704 eV per atom, from hcp Tl (space group P6_3/mmc), bcc Ba (space group Im-3m), fcc Ca (space group Fm-3m), fcc Cu (space group Fm-3m) and O₂ molecules.", "Magnetism: antiferromagnetic, with no net moment. Spins are opposed in all of the Cu–Cu pairs at 3.03 Å and in all at 3.85 Å. The pairs that O bridges at over 140° are Cu–O–Cu at 3.85 Å (178°), all opposed. The moments within atomic spheres, whose radii are about 0.4 of each atom's shortest bond and so grow with it, are Cu ±0.60 μB. r²SCAN searched the magnetic orders from nine collinear starts, and its best with opposed spins was then relaxed in r²SCANh, as were parallel spins. In r²SCANh it lies 201 meV per Cu below them, give or take 150 on these k-meshes. Only one of the two has a gap, so they may differ in the state of their orbitals and not just in the coupling of their spins. r²SCAN ranked the orders without a gap, which changes the couplings, so an order that wasn't tried in r²SCANh may lie lower. So that difference isn't given as the energy between orders. In r²SCAN itself, the best order with opposed spins lies 33 meV per Cu below parallel spins.", "r²SCAN had relaxed the crystal to 14.78 Å³ per atom.", "Band gap (r²SCANh): 0.77 eV, indirect. The least direct gap is 1.42 eV. That is in the zone of the magnetic cell, which is twice as large as the crystal's primitive cell and folds its bands. Spin–orbit coupling, which is left out, may narrow or close this gap. In our tests on 202 insulators with thallium, pooled over methods from PBE and r²SCAN to hybrids and G₀W₀, it took 0.15 eV off the gap in the median, and up to 1.0. On this structure r²SCAN has no gap."]}, "run_times": {"this_calculation": ["r²SCAN single point, 7 runs (15 atoms): from 14 s (128 k-points, light settings) to 38 s (81 k-points, spin-polarised, light settings) on 4 vCPUs (Intel Xeon), summing to 2.9 min.", "r²SCAN single point, 15 runs (30 atoms, spin-polarised): from 8 s (64 k-points, light settings) to 56 s (196 k-points) on 16 vCPUs, summing to 6.5 min.", "r²SCAN relaxation, 3 runs (spin-polarised): from 16 s (15 atoms, 200 k-points, 5 steps) to 85 s (30 atoms, 196 k-points, 6 steps) on 16 vCPUs, summing to 2.0 min.", "r²SCAN single point (30 atoms, 196 k-points, spin-polarised): 2.1 min on 16 vCPUs (AMD EPYC).", "r²SCAN relaxation (30 atoms, 196 k-points, spin-polarised, 7 steps): 12 min on 32 vCPUs (Intel Xeon).", "r²SCAN+U single point, 9 runs: from 10 s (15 atoms, 81 k-points, light settings) to 49 s (30 atoms, 24 k-points, spin-polarised, light settings) on 4 vCPUs (Intel Xeon), summing to 3.1 min.", "r²SCAN+U single point, 8 runs (spin-polarised): from 14 s (30 atoms, 64 k-points, light settings) to 2.7 min (15 atoms, 400 k-points) on 16 vCPUs, summing to 6.3 min.", "r²SCAN+U search for the lowest filling of the orbitals, 2 runs (spin-polarised, light settings): 27 s (30 atoms, 9 k-points) and 95 s (15 atoms, 25 k-points) on 4 vCPUs (Intel Xeon).", "r²SCANh single point, 2 runs (30 atoms, spin-polarised): 54 s (45 k-points) and 70 s (32 k-points) on 32 vCPUs (AMD EPYC).", "PBEsol+U single point, 5 runs (30 atoms, 9 k-points, spin-polarised): 11 to 19 s each on 4 vCPUs, summing to 70 s.", "PBEsol+U search for the lowest filling of the orbitals, 2 runs (30 atoms, 9 k-points, spin-polarised, light settings): 17 to 24 s each on 4 vCPUs.", "r²SCANh single point, 6 runs (30 atoms, spin-polarised): from 4.9 min (32 k-points) to 8.6 min (45 k-points) on 32 vCPUs, summing to 41 min.", "r²SCANh single point, 2 runs (15 atoms, 64 k-points): 31 to 52 min each on 16 vCPUs (Intel Xeon).", "r²SCANh relaxation (30 atoms, 32 k-points, spin-polarised, 5 steps): 2.4 min on 32 vCPUs (AMD EPYC).", "r²SCANh relaxation (30 atoms, 32 k-points, spin-polarised, 9 steps): 4.4 h on 32 vCPUs (AMD EPYC).", "r²SCAN single point with band energies, 3 runs (30 atoms, 196 k-points, spin-polarised): from 37 s (bands at 13 k-points) to 87 s (bands at 124 k-points) on 16 vCPUs (Intel Xeon), summing to 2.9 min.", "r²SCANh single point with band energies (30 atoms, 45 k-points, bands at 7 k-points, spin-polarised): 2.2 min on 32 vCPUs (Intel Xeon).", "r²SCANh single point with band energies (30 atoms, 45 k-points, bands at 7 k-points, spin-polarised): 16 min on 32 vCPUs (Intel Xeon).", "Together these used 210 vCPU-hours."]}}